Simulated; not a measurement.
{"formula": "MoCr5Ge2", "space_group": "P-4m2", "property": "electric field gradients and quadrupole couplings", "method": {"name": "r²SCAN", "program": "dft", "known_error": "In our tests on 74 crystals, none a known magnet or with a U, 83 quadrupole couplings lay typically 10% from the measured ones, but small ones can be far off, and in four salts with nearly degenerate d orbitals Fe's Mössbauer splittings were mostly 1.6 to 3 times too large."}, "notes": ["The gradients are for atoms at rest. Vzz is the tensor's principal value of largest size. A coupling is the size of eQVzz/h, for the isotope's tabulated quadrupole moment Q (Stone, IAEA, INDC(NDS)-0833, 2021). A site's number counts its element's sites in the structure's order.", "The remaining notes are on the crystal's structure and ground state.", "r²SCAN puts the magnetic metals Cr, Fe and Co too low in energy beside many of their compounds, so one that has been made can seem unstable, most of all where that element is among its competing phases.", "r²SCAN can give a metal moments that are too large, or that the real one lacks, and can choose the wrong order."], "caution": "Some of these results are doubtful; see the notes after them.", "values": {"sites": {"Mo": {"Vzz_1e21_V_per_m2": 5.08, "asymmetry": 0.03, "isotope": "95Mo", "quadrupole_coupling_size_MHz": 2.7, "highest_NQR_line_MHz": 0.811}, "Cr1": {"Vzz_1e21_V_per_m2": -0.54, "asymmetry": 0.08, "Vzz_axis": "towards a neighbouring Mo", "isotope": "53Cr", "quadrupole_coupling_size_MHz": 1.95, "highest_NQR_line_MHz": 0.974}, "Cr2": {"Vzz_1e21_V_per_m2": 1.35, "asymmetry": 0.21, "isotope": "53Cr", "quadrupole_coupling_size_MHz": 4.9, "highest_NQR_line_MHz": 2.47}, "Ge": {"Vzz_1e21_V_per_m2": -2.08, "asymmetry": 0.52, "isotope": "73Ge", "quadrupole_coupling_size_MHz": 9.88, "highest_NQR_line_MHz": 1.61}}}, "structure": {"cell": {"a": 4.626, "c": 4.679}, "sites": [["Mo", "1a", 0, 0, 0], ["Cr", "1d", 0, 0, 0.5], ["Cr", "4k", 0.2533, 0.5, 0.2455], ["Ge", "2g", 0, 0.5, 0.7359]], "relaxed_in": "r²SCAN", "starting_structure": "a calculated one from the Open Quantum Materials Database"}, "ground_state": {"method": "r²SCAN", "program": "dft", "energy_above_hull_meV_per_atom": 129, "magnetic_order": "antiferromagnetic"}, "notes_on_the_results": {"notes": ["By Löwdin's projections, Cr1's d orbitals hold 5.31 electrons, and dxy + dx²−y² − (dxz + dyz)/2 − dz² is −0.02, with z along the axis of Vzz; Cr2's d orbitals hold 5.27 electrons, and dxy + dx²−y² − (dxz + dyz)/2 − dz² is +0.06, with z along the axis of Vzz. These counts move charge from anions to cations, so they compare only between sites with like neighbours, and to about 0.03 electron. A positive imbalance makes Vzz more positive, but uneven p orbitals, which aren't counted, often outweigh it.", "At Mo and Ge, a coarser mesh of k-points may change the gradient by up to a quarter, or by 0.04 × 10²¹ V/m² where it is small.", "The gradients are those of the magnetic state, whose order, uneven filling of the orbitals or slight distortion can give a site a gradient or an asymmetry that the structure's symmetry forbids. Where it makes a site's atoms differ, the largest is given. Vzz runs from −1.00 to +1.35 at Cr2. An NQR line leaves out the hyperfine field of that order, which would split it.", "The remaining notes are on the crystal's structure and ground state.", "In its magnetic order, a distortion shifts atoms by up to 0.01 Å, which is averaged out in the structure that is given."]}, "run_times": {"this_property": ["r²SCAN single point with electric field gradients, 2 runs (32 atoms, spin-polarised): 7.5 min (168 k-points) and 8.3 min (256 k-points) on 16 vCPUs (AMD EPYC).", "r²SCAN single point (32 atoms, 256 k-points, spin-polarised): 13 min on 16 vCPUs (AMD EPYC).", "Together these used 7.7 vCPU-hours."]}}